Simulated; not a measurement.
{"formula": "RbNa2Au3As2", "space_group": "R-3m", "property": "Bader charges", "method": {"name": "r²SCAN+rVV10, with Bader's analysis of the density", "program": "our DFT code", "known_error": "In our tests on over 100 crystals, our DFT code's and VASP's mean charges of an element differed by 0.01 e in the median, and by about 0.3 e at most, in perchlorates, where our DFT code's match a calculation with all the electrons."}, "notes": ["A Bader charge is not an oxidation state: in a salt it's usually smaller, and in an alloy it also counts how the atoms share the space.", "Our own script averages the atoms' charges, and gives any maximum of the density on a bond between two like atoms of a non-metal or metalloid to those atoms.", "The values leave out spin–orbit coupling.", "The remaining notes are on the crystal's structure and ground state.", "The ground state's two gaps alone don't show whether spin–orbit coupling has inverted the bands.", "With spin–orbit coupling a gap in r²SCAN+rVV10 is usually too narrow, unless the bands are inverted, so it needn't be nearer the real one than the gap without."], "caution": "The crystal's structure or ground state is in some doubt; see the notes after the results.", "values": {"mean_charges_e": {"Rb": 0.75, "Na": 0.84, "Au": -0.41, "As": -0.61}, "mean_basin_volumes_Å3": {"Rb": 26.6, "Na": 10.4, "Au": 26.5, "As": 32.7}}, "structure": {"cell": {"a": 5.815, "c": 19.708}, "sites": [["Rb", "3a", 0, 0, 0], ["Na", "6c", 0, 0, 0.417], ["Au", "9d", 0.5, 0, 0.5], ["As", "6c", 0, 0, 0.2623]], "relaxed_in": "r²SCAN+rVV10", "starting_structure": "a calculated one, made by putting other elements into a structure from the Materials Project or the Crystallography Open Database and relaxing it with the learned potential PET-OMat"}, "ground_state": {"method": "r²SCAN+rVV10", "program": "our DFT code", "energy_above_hull_meV_per_atom": 0, "magnetic_order": "none"}, "notes_on_the_results": {"notes": ["The remaining notes are on the crystal's structure and ground state.", "In r²SCAN+rVV10, a gap as narrow as this crystal's is often half the real one, or less."]}, "run_times": {"this_property": ["Our DFT code, r²SCAN+rVV10 single point with Bader charges (8 atoms, 200 k-points): 31 s on 4 vCPUs (Intel Xeon)."]}}